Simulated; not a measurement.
{"formula": "Mg2Rh3Ge", "space_group": "P-3m1", "property": "relaxed structure and formation energy", "method": {"name": "r²SCAN", "program": "dft", "known_error": "On alloys and other crystals with few anions or none in our tests, it missed measured formation enthalpies by 0.05 eV per atom and volumes by 1.5% on average. Its competing phases and elements may have used any of our builds. Put on one zero, their energies agreed within 0.13 meV per atom in nine of ten, but about one magnetic run in fifty ended in another state."}, "notes": ["A learned potential took the relaxation's first steps, and DFT finished it. No distortion of lower symmetry was looked for, except any that an order of spins or orbitals brings, so the crystal may be unstable against one.", "The hull is built from a list of measured and predicted phases of these elements, in the same method. Most of those were relaxed by a learned potential and then loosely by DFT, which in a few left the potential's cell as it was.", "In our tests the cohesive energies of 22 transition metals missed by 0.4 eV per atom on average, and a compound carries its elements' errors in proportion.", "The states at the Fermi level are averaged over about 0.1 eV.", "A label such as Rh1 counts that element's sites, in the structure's order.", "The formation energy is relative to hcp Mg, fcc Rh and diamond Ge.", "Our list of phases has no other structure of this formula, so none was compared."], "structure": {"cell": {"a": 4.307, "c": 5.247}, "sites": [["Mg", "2d", "1/3", "2/3", 0.1565], ["Rh", "1a", 0, 0, 0], ["Rh", "2d", "1/3", "2/3", 0.652], ["Ge", "1b", 0, 0, 0.5]], "relaxed_in": "r²SCAN", "before_relaxation": {"source": "a calculated one from the Open Quantum Materials Database", "space_group": "P-3m1", "cell": {"a": 4.344, "c": 5.304}, "sites": [["Mg", "2d", "1/3", "2/3", 0.1556], ["Rh", "1a", 0, 0, 0], ["Rh", "2d", "1/3", "2/3", 0.6516], ["Ge", "1b", 0, 0, 0.5]]}}, "values": {"formation_energy_eV_per_atom": -0.659, "energy_above_hull_meV_per_atom": 0, "cohesive_energy_eV_per_atom": 4.6, "band_gap_eV": 0.0, "states_at_fermi_level_per_eV_per_atom": 0.22, "unenhanced_sommerfeld_coefficient_mJ_per_K2_per_mol_of_atoms": 0.52, "density_g_per_cm3": 8.47, "volume_Å3_per_atom": 14.05, "magnetic_order": "none", "dimensions_of_bonding": 3, "is_polar": false, "nearest_neighbours_Å": {"Mg–Rh": 2.6, "Rh–Ge": 2.61}, "neighbours": {"Mg": "8 Rh at 2.60 to 2.68 Å, 3 Mg at 2.98 Å and 3 Ge at 3.07 Å", "Rh1": "6 Mg at 2.62 Å, 2 Ge at 2.62 Å and 6 Rh at 3.09 Å", "Rh2": "5 Mg (1 at 2.60, 1 at 2.65 and 3 at 2.68 Å), 3 Ge at 2.61 Å and 6 Rh (3 at 2.95 and 3 at 3.09 Å)", "Ge": "8 Rh (6 at 2.61 and 2 at 2.62 Å) and 6 Mg at 3.07 Å"}, "lowest_mixture_of_other_formulas": [{"formula": "Mg3Rh4Ge", "space_group": "R-3m", "share_of_atoms": 0.667, "formation_energy_eV_per_atom": -0.626, "structure_is_by_analogy": true}, {"formula": "MgRh2Ge", "space_group": "Fm-3m", "share_of_atoms": 0.333, "formation_energy_eV_per_atom": -0.639, "structure_is_from": "the Materials Project"}], "energy_above_that_mixture_meV_per_atom": -29}, "notes_on_the_results": {"notes": ["The relaxed crystal is itself among the listed phases, one from OQMD.", "No lower state came from starting with parallel spins."]}, "run_times": {"relaxation_and_ground_state": ["The learned potential PET-MAD, first guess at the structure, which DFT may not use (6 atoms): 11 s on 4 vCPUs (AMD EPYC).", "r²SCAN single point, 5 runs (6 atoms): from 7 s (448 k-points, light settings) to 13 s (1,152 k-points) on 4 vCPUs (AMD EPYC), summing to 47 s.", "r²SCAN relaxation (6 atoms, 525 k-points, 5 steps): 12 s on 4 vCPUs (AMD EPYC).", "r²SCAN single point with band energies (6 atoms, 486 k-points, bands at 250 k-points): 12 s on 4 vCPUs (AMD EPYC).", "Together these used 5.5 vCPU-minutes."]}}